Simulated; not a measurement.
{"formula": "Sr2MgTeO6", "space_group": "Fm-3m", "property": "relaxed structure and formation energy", "method": {"name": "r²SCAN", "program": "dft", "known_error": "On oxides and halides in our tests, it missed measured formation enthalpies by 0.07 eV per atom and volumes by 1% on average. Its competing phases and elements may have used any of our builds. Put on one zero, their energies agreed within 0.13 meV per atom in nine of ten, but about one magnetic run in fifty ended in another state."}, "notes": ["A learned potential took the relaxation's first steps, and DFT finished it. No distortion of lower symmetry was looked for, except any that an order of spins or orbitals brings, so the crystal may be unstable against one.", "The values with spin–orbit coupling rest on a further run, with no atom moved. All the others leave it out.", "The hull is built from a list of measured and predicted phases of these elements, in the same method. Most of those were relaxed by a learned potential and then loosely by DFT, which in a few left the potential's cell as it was.", "The gap in r²SCAN is typically 20 to 30% too narrow, by our tests."], "structure": {"cell": {"a": 7.922}, "sites": [["Sr", "8c", 0.25, 0.25, 0.25], ["Mg", "4a", 0, 0, 0], ["Te", "4b", 0.5, 0.5, 0.5], ["O", "24e", 0.2585, 0, 0]], "relaxed_in": "r²SCAN", "before_relaxation": {"source": "a calculated one from the Open Quantum Materials Database", "space_group": "Fm-3m", "cell": {"a": 7.923}, "sites": [["Sr", "8c", 0.25, 0.25, 0.25], ["Mg", "4a", 0, 0, 0], ["Te", "4b", 0.5, 0.5, 0.5], ["O", "24e", 0.2569, 0, 0]]}}, "values": {"formation_energy_eV_per_atom": -2.544, "energy_above_hull_meV_per_atom": 0, "cohesive_energy_eV_per_atom": 5.01, "band_gap_eV": 3.44, "gap_is_direct": true, "least_direct_gap_eV": 3.44, "density_g_per_cm3": 5.65, "volume_Å3_per_atom": 12.43, "magnetic_order": "none", "formation_energy_with_spin_orbit_eV_per_atom": -2.537, "band_gap_with_spin_orbit_eV": 3.44, "least_direct_gap_with_spin_orbit_eV": 3.44, "dimensions_of_bonding": 3, "is_polar": false, "nearest_neighbours_Å": {"Te–O": 1.91, "Mg–O": 2.05, "Sr–O": 2.8}, "neighbours": {"Sr": "12 O at 2.80 Å [SrO₁₂ cuboctahedron]", "Mg": "6 O at 2.05 Å [MgO₆ octahedron]", "Te": "6 O at 1.91 Å [TeO₆ octahedron]", "O": "1 Te at 1.91 Å, 1 Mg at 2.05 Å and 4 Sr at 2.80 Å"}, "shortest_distances_of_other_pairs_Å": {"Sr–Mg": 3.43, "Sr–Sr": 3.96}, "lowest_mixture_of_other_formulas": [{"formula": "Sr3TeO6", "space_group": "P-1", "share_of_atoms": 0.667, "formation_energy_eV_per_atom": -2.558, "structure_is_from": "the Materials Project"}, {"formula": "Mg3TeO6", "space_group": "R-3", "share_of_atoms": 0.333, "formation_energy_eV_per_atom": -2.336, "structure_is_from": "the Materials Project"}], "energy_above_that_mixture_meV_per_atom": -59}, "notes_on_the_results": {"notes": ["Through its 12 O, Sr shares faces with 6 Sr, 4 Mg and 4 Te, and corners with 12 Sr. Through its 6 O, Mg shares faces with 8 Sr, and corners with 6 Te. Through its 6 O, Te shares faces with 8 Sr, and corners with 6 Mg.", "The formation energy is relative to fcc Sr (ferromagnetic in r²SCAN, unlike the real metal; the moments lower that metal by about 8 meV per Sr atom), hcp Mg, trigonal Te and O₂ molecules.", "Another structure of this formula, one from the Materials Project in space group C2/m, lies 4 meV per atom below the crystal, which counts as a tie, and has nearly the same volume.", "No moments survive from a start with parallel spins.", "The band gap is direct, at Γ."]}, "run_times": {"relaxation_and_ground_state": ["The learned potential PET-MAD, first guess at the structure, which DFT may not use (10 atoms): 10 s on 4 vCPUs (AMD EPYC).", "r²SCAN single point, 3 runs (10 atoms): from 5 s (4×4×4 k-mesh) to 7 s (4×4×4 k-mesh, spin-polarised) on 4 vCPUs (AMD EPYC), summing to 18 s.", "r²SCAN relaxation (10 atoms, 4×4×4 k-mesh, 5 steps): 9 s on 4 vCPUs (AMD EPYC).", "r²SCAN single point with band energies, 2 runs (10 atoms, 4×4×4 k-mesh): 5 s (bands at 2 k-points) and 11 s (bands at 32 k-points) on 4 vCPUs (AMD EPYC).", "r²SCAN+SOC single point with band energies (10 atoms, 4×4×4 k-mesh, bands at 6 k-points): 10 s on 4 vCPUs (AMD EPYC).", "Together these used 4.2 vCPU-minutes."]}}